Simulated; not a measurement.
{"formula": "SrScS2F", "space_group": "P4/mmm", "property": "electric field gradients and quadrupole couplings", "method": {"name": "r²SCAN", "program": "dft", "known_error": "In our tests on 74 crystals, 83 quadrupole couplings of various elements lay typically 10% from the measured ones, and within 25% four times in five, though small ones can be far off."}, "notes": ["The gradients are for atoms at rest. Vzz is the tensor's principal value of largest size. A coupling is the size of eQVzz/h, for the isotope's tabulated quadrupole moment Q (Stone, IAEA, INDC(NDS)-0833, 2021).", "The remaining notes are on the crystal's structure and ground state.", "The gap in r²SCAN is typically 20 to 30% too narrow, by our tests."], "structure": {"cell": {"a": 5.049, "c": 4.056}, "sites": [["Sr", "1a", 0, 0, 0], ["Sc", "1d", 0.5, 0.5, 0.5], ["S", "2e", 0, 0.5, 0.5], ["F", "1c", 0.5, 0.5, 0]], "relaxed_in": "r²SCAN", "starting_structure": "a calculated one from the Alexandria database"}, "values": {"sites": {"Sr": {"Vzz_1e21_V_per_m2": -0.71, "asymmetry": 0.0, "isotope": "87Sr", "quadrupole_coupling_size_MHz": 5.25, "highest_NQR_line_MHz": 0.875}, "Sc": {"Vzz_1e21_V_per_m2": -1.74, "asymmetry": 0.0, "Vzz_axis": "along c (towards a neighbouring F)", "isotope": "45Sc", "quadrupole_coupling_size_MHz": 9.26, "highest_NQR_line_MHz": 1.98}, "S": {"Vzz_1e21_V_per_m2": -0.78, "asymmetry": 0.39, "isotope": "33S", "quadrupole_coupling_size_MHz": 1.3, "highest_NQR_line_MHz": 0.667}, "F": {"Vzz_1e21_V_per_m2": 4.85, "asymmetry": 0.0}}}, "ground_state": {"method": "r²SCAN", "program": "dft", "energy_above_hull_meV_per_atom": 60, "magnetic_order": "none"}, "run_times": {"this_property": ["r²SCAN single point with electric field gradients (5 atoms, 360 k-points): 5 s on 4 vCPUs (AMD EPYC)."]}}